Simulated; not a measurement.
{"formula": "BaCu2Si", "space_group": "Cmcm", "property": "orbital make-up of the electronic states", "method": {"name": "r²SCAN, with Löwdin's projections of the states", "program": "our DFT code", "known_error": "In our tests on 61 crystals, our DFT code and VASP agreed within 0.05 eV on a centre and 1 point on a share nine times in ten, but another choice of orbitals often changes a share by 10 to 60% of itself, and typically moves a centre by 0.1 eV, or by 0.3 for an early metal's d and 0.7 for a metal's p."}, "notes": ["Our DFT code projects the states on free atoms' orbitals, made orthogonal by Löwdin's method, and our own script averages over energy, so counts and shares are approximate.", "A shell's centre is the mean energy of the middle 80% of its filled states, over all its element's atoms, and its marks are the means around their 10% and 90% points. Its count includes its share of the bonds, so a formally empty shell has one too.", "Energies are from the Fermi level, and states are counted down to −12 eV, or −17 for Ba 5p and Si 3p. A shell may have gaps between its marks, so its centre is a mean and needn't be a level. Weight in a distant band can pull a mark far out, and the centre too.", "Densities of states are of both spins, and are converged to about 5%, except beside narrow peaks and in dips. Those at the Fermi level are averaged over about 0.1 eV, so beside a steep edge they take in its tail.", "The rest of the states lies in shells that aren't named, such as most elements' outer s, or in no orbital, as between the atoms. Most metals' empty p shells aren't projected on, so their neighbours' counts and shares take in part of that weight.", "The empty d shell of Ba is projected on for the shares, and not for the counts.", "The d shell of Ba is wide enough to take in part of the neighbours' states, so its weight at the Fermi level can be too high.", "These states are calculated without spin–orbit coupling, which would split Ba 5p."], "values": {"filled_shells": {"Ba 5p": {"electrons_per_atom": 6.0, "centre_eV": -14.11, "lower_mark_eV": -14.7, "upper_mark_eV": -13.5}, "Cu 3d": {"electrons_per_atom": 9.7, "centre_eV": -3.39, "lower_mark_eV": -4.5, "upper_mark_eV": -2.5}, "Si 3p": {"electrons_per_atom": 3.8, "centre_eV": -3.12, "lower_mark_eV": -6.0, "upper_mark_eV": -0.6}}, "states_at_the_fermi_level_per_eV_per_atom": 0.46, "mean_states_per_eV_per_atom_in_ranges_from_the_fermi_level": {"−1.5 to 0 eV": 0.46, "−0.3 to 0 eV": 0.47, "0 to 0.3 eV": 0.44, "0 to 1.5 eV": 0.44}, "shares_at_the_fermi_level_percent": {"Ba 5d": 43, "Si 3p": 22, "Cu 3d": 11, "the rest": 23}, "states_at_the_fermi_level_per_eV_per_atom_of_its_element": {"Ba 5d": 0.8, "Cu 3d": 0.1, "Si 3p": 0.41}}, "structure": {"cell": {"a": 4.024, "b": 12.131, "c": 6.907}, "sites": [["Ba", "4c", 0, 0.0409, 0.25], ["Cu", "8f", 0, 0.3022, 0.0692], ["Si", "4c", 0, 0.7657, 0.25]], "relaxed_in": "r²SCAN", "starting_structure": "a calculated one from the Alexandria database"}, "ground_state": {"method": "r²SCAN", "program": "our DFT code", "energy_above_hull_meV_per_atom": 51, "magnetic_order": "none"}, "notes_on_the_results": {"notes": ["Within 1.5 eV of the Fermi level the density of states, per eV and atom and averaged over about 0.1 eV, is highest (0.58) at the lower end of that range. Within 1.5 eV of the Fermi level it is lowest (0.33) at +1.20 eV.", "The remaining notes are on the crystal's structure and ground state.", "The crystal lies 51 meV per atom above another structure of this formula, one from Alexandria in space group P6_3/mmc."]}, "run_times": {"this_property": ["Our DFT code, r²SCAN single point with density of states, 2 runs (8 atoms, 405 k-points, 2,890-point k-mesh for the density of states): 42 to 52 s each on 16 vCPUs (Intel Xeon).", "Of these, the runs added for the analysis of the shells (methods run: r²SCAN) used 11 vCPU-minutes.", "Of these, the runs added for the analysis of the Fermi level (methods run: r²SCAN) used 14 vCPU-minutes.", "A calculation may also rest on runs that weren't added for it."]}}